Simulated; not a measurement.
{"formula": "Rh5Pt4Zn", "space_group": "Pmmm", "property": "optical response and colour of a metal", "method": {"name": "r²SCAN", "program": "dft", "known_error": "In our tests on 21 metals, its reflectance near 633 nm missed the measured one by 4 percentage points in the median, but by 19 to 28 in copper, TiN and AuAl₂, and in an earlier test by 38 in VN."}, "notes": ["The spectrum is that of independent particles, without local fields or spin–orbit coupling. The free electrons' damping isn't calculated, but taken as 0.1 eV. The transitions between bands are smeared by 0.1 eV, and their lifetimes, which would smooth peaks and dips, are left out.", "A reflectance is a flat surface's at normal incidence, and the colour is that of its mirror reflection in daylight. They and ε are means over polarisations. The film is free-standing and has that mean ε, and the sunlight is AM1.5G. The sphere is far smaller than the wavelength, and a value for a range is a mean over photon energy.", "The lowest plasmon is taken as the first energy at which ε₁ rises through zero with an ε₂ under 2, or under 5 if that zero is sharp."], "values": {"unscreened_plasma_energy_of_free_electrons_eV": 5.11, "least_unscreened_plasma_energy_over_polarisations_eV": 4.16, "polarisation_of_plasmon_and_onset": "along a", "lowest_plasmon_eV": null, "interband_onset_eV": null, "reflectance_percent": {"450 nm": 73, "550 nm": 77, "633 nm": 79, "650 nm": 79}, "permittivity_at_633_nm": {"ε1": -27, "ε2": 26}, "interband_ε2": {"0.5 eV": 222, "0.75 eV": 108, "1 eV": 81, "1.25 eV": 54, "1.5 eV": 39, "2 eV": 25, "3 eV": 13, "5 eV": 4.7}, "plasmonic_quality_−ε1/ε2_at_633_nm": 1.0, "colour_CIELAB": {"L*": 90, "a*": 0, "b*": 3, "C*": 3}, "sunlight_absorbed_by_an_opaque_piece_percent": 20, "daylight_through_a_10_nm_film_percent": 14, "width_of_hyperbolic_range_eV": 0.0, "absorption_of_a_small_sphere_in_water_um2_per_um3": {"400 to 700 nm": 9.2, "700 to 1350 nm": 1.7}, "mean_interband_ε2_from_800_to_2500_nm": 88}, "structure": {"cell": {"a": 2.736, "b": 3.83, "c": 13.667}, "sites": [["Rh", "1a", 0, 0, 0], ["Rh", "2q", 0, 0, 0.2029], ["Rh", "2q", 0, 0, 0.4037], ["Pt", "2t", 0.5, 0.5, 0.101], ["Pt", "2t", 0.5, 0.5, 0.3049], ["Zn", "1h", 0.5, 0.5, 0.5]], "relaxed_in": "r²SCAN", "starting_structure": "a calculated one from the Alexandria database"}, "ground_state": {"method": "r²SCAN", "program": "dft", "energy_above_hull_meV_per_atom": 76, "magnetic_order": "none"}, "notes_on_the_results": {"notes": ["The free electrons' plasma energy is 5.11 eV (6.2 along a, 4.8 along b and 4.2 along c). The plasmon is given for light polarised along a, where the crystal conducts best. That polarisation's ε₁ first rises through zero at 8.74 eV, but with an ε₂ of 2.8 that is too damped to count as a plasmon. With such a loss a zero counts only if its width is under a fifth of its energy, and this one's width is 5.05 eV. That polarisation has no plasmon up to 24 eV.", "For light polarised along a, the ε₂ of the transitions between bands is already over 1 at 0.3 eV, the lowest energy that is looked at, so no onset is given.", "The absorption of a small sphere of it in water has no strong, clear peak between 0.5 and 5 eV, but rises to 111 μm² per μm³ by 5 eV. The sphere's plasmon needs ε₁ near −3.5 and a small ε₂."]}, "run_times": {"this_property": ["r²SCAN single point with independent-particle optics (10 atoms, 468 k-points, 234-point k-mesh for the optics, 178 bands, k·p interpolation between the k-points): 5.7 min on 4 vCPUs (Intel Xeon)."]}}